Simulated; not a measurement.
{"formula": "Mo2CoNi", "space_group": "Pmm2", "property": "magnetic moments under pressure", "method": {"name": "r²SCAN, from cells of slightly less and more volume with the shape and atoms relaxed, at 0 K", "program": "dft", "known_error": "In our tests of r²SCAN on three strongly magnetic metals, the net moment's fall with pressure was within 12% of the measured one in two of them, but three times too small in YFe₂, and in 29 crystals whose d ln m/d ln V was 1 or more, another meta-GGA found no magnetic order in half, and typically differed by a factor of two in the rest."}, "notes": ["The remaining notes are on the crystal's structure and ground state.", "r²SCAN puts the magnetic metals Cr, Fe and Co too low in energy beside many of their compounds, so one that has been made can seem unstable, most of all where that element is among its competing phases.", "r²SCAN can give a metal moments that are too large, or that the real one lacks, and can choose the wrong order."], "values": {"log_moment_slope_with_log_volume": 3.21, "hydrostatic_bulk_modulus_GPa": 237}, "structure": {"cell": {"a": 2.636, "b": 4.266, "c": 4.593}, "sites": [["Mo", "1a", 0, 0, 0], ["Mo", "1b", 0, 0.5, 0.3594], ["Co", "1c", 0.5, 0, 0.5126], ["Ni", "1d", 0.5, 0.5, 0.8438]], "relaxed_in": "r²SCAN", "starting_structure": "a calculated one from the Alexandria database"}, "ground_state": {"method": "r²SCAN", "program": "dft", "energy_above_hull_meV_per_atom": 98, "magnetic_order": "antiferromagnetic"}, "notes_on_the_results": {"notes": ["With 2% less and more volume (steps of 0.02 in ln V), and the shape and atoms relaxed, in the same magnetic order, the pressure changes by +4.96 and −4.54 GPa, which is a bulk modulus of 237 GPa. Each 1% of volume changes a by 0.34%, b by 0.35% and c by 0.31%.", "The integral of the spin density's size, which is 0.41 μB per atom, changes by −6.70% when squeezed and by +6.14% when stretched, so d ln m/d ln V is 3.21."]}, "run_times": {"this_property": ["r²SCAN relaxation in a fixed cell, 8 runs (8 atoms, 864 k-points, spin-polarised): from 54 s (2 steps) to 99 s (3 steps) on 16 vCPUs (Intel Xeon), summing to 11 min."]}}